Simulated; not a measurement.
{"formula": "RuRh2", "space_group": "I4/mmm", "property": "Bader charges", "method": {"name": "r²SCAN, with Bader's analysis of the density", "program": "our DFT code", "known_error": "In our tests on over 100 crystals, our DFT code's and VASP's mean charges of an element differed by 0.01 e in the median, and by about 0.3 e at most, in perchlorates, where our DFT code's match a calculation with all the electrons."}, "notes": ["A Bader charge is not an oxidation state: in a salt it's usually smaller, and in an alloy it also counts how the atoms share the space.", "Our own script averages the atoms' charges, and gives any maximum of the density on a bond between two like atoms of a non-metal or metalloid to those atoms.", "Electrons between the atoms, as in an electride, count as an atom's unless the density has a maximum there."], "structure": {"cell": {"a": 2.68, "c": 11.402}, "sites": [["Ru", "2a", 0, 0, 0], ["Rh", "4e", 0, 0, 0.3372]], "relaxed_in": "r²SCAN", "starting_structure": "a calculated one from the Alexandria database"}, "values": {"mean_charges_e": {"Ru": 0.19, "Rh": -0.09}, "mean_basin_volumes_Å3": {"Ru": 13.2, "Rh": 13.9}}, "ground_state": {"method": "r²SCAN", "program": "our DFT code", "energy_above_hull_meV_per_atom": 9, "magnetic_order": "none"}, "run_times": {"this_property": ["Our DFT code, r²SCAN single point with Bader charges (3 atoms, 5,400 k-points): 14 s on 4 vCPUs (AMD EPYC)."]}}